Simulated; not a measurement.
{"formula": "La3Mg4Zn4", "space_group": "Immm", "property": "orbital make-up of the electronic states", "method": {"name": "r²SCAN, with Löwdin's projections of the states", "program": "our DFT code", "known_error": "In our tests on 61 crystals, our DFT code and VASP agreed within 0.05 eV on a centre and 1 point on a share nine times in ten, but another choice of orbitals often changes a share by 10 to 60% of itself, and typically moves a centre by 0.1 eV, or by 0.3 for an early metal's d and 0.7 for a metal's p."}, "notes": ["Our DFT code projects the states on free atoms' orbitals, made orthogonal by Löwdin's method, and our own script averages over energy, so counts and shares are approximate.", "A shell's centre is the mean energy of the middle 80% of its filled states, over all its element's atoms, and its marks are the means around their 10% and 90% points. Its count includes its share of the bonds, so a formally empty shell has one too.", "In our tests against measurement (in arXiv:1505.05245 and arXiv:2007.11150), r²SCAN put the d states of Zn and Cd 1.6 to 3.2 eV too high.", "Energies are from the Fermi level, and states are counted down to −12 eV, or −17 for La 5d and Zn 3d. A shell may have gaps between its marks, so its centre is a mean and needn't be a level. Weight in a distant band can pull a mark far out, and the centre too.", "Densities of states are of both spins, and are converged to about 5%, except beside narrow peaks and in dips. Those at the Fermi level are averaged over about 0.1 eV, so beside a steep edge they take in its tail.", "The d shell of La is wide enough to take in part of the neighbours' states, so its weight in the filled states and at the Fermi level can be too high.", "The f shell of La is empty in the free atom, so its count is mixed in from other states, and its weight in the filled states and at the Fermi level depends much on the projection.", "The remaining notes are on the crystal's structure and ground state.", "r²SCAN can give a metal moments that are too large, or that the real one lacks, and can choose the wrong order."], "caution": "Some of these results are doubtful; see the notes after them.", "structure": {"cell": {"a": 4.557, "b": 7.82, "c": 14.888}, "sites": [["La", "2a", 0, 0, 0], ["La", "4j", 0.5, 0, 0.3893], ["Mg", "8l", 0, 0.3088, 0.3233], ["Zn", "4h", 0, 0.1914, 0.5], ["Zn", "4i", 0, 0, 0.2269]], "relaxed_in": "r²SCAN", "starting_structure": "a calculated one from the Alexandria database"}, "values": {"filled_shells": {"La 5d": {"electrons_per_atom": 2.9, "centre_eV": -1.41, "lower_mark_eV": -4.5, "upper_mark_eV": -0.2}, "La 4f": {"electrons_per_atom": 0.1, "centre_eV": -0.87, "lower_mark_eV": -3.5, "upper_mark_eV": -0.1}, "Zn 3d": {"electrons_per_atom": 10.0, "centre_eV": -7.2, "lower_mark_eV": -7.3, "upper_mark_eV": -7.0}}, "states_at_the_fermi_level_per_eV_per_atom": 0.77, "mean_states_per_eV_per_atom_in_ranges_from_the_fermi_level": {"−1.5 to 0 eV": 0.67, "−0.3 to 0 eV": 0.85, "0 to 0.3 eV": 0.76, "0 to 1.5 eV": 0.63}, "shares_at_the_fermi_level_percent": {"La 5d": 55, "La 4f": 5, "the rest": 40}, "states_at_the_fermi_level_per_eV_per_atom_of_its_element": {"La 5d": 1.54, "La 4f": 0.13, "Zn 3d": 0.008}}, "ground_state": {"method": "r²SCAN", "program": "our DFT code", "energy_above_hull_meV_per_atom": 55, "magnetic_order": "antiferromagnetic"}, "notes_on_the_results": {"notes": ["Within 1.5 eV of the Fermi level the density of states, per eV and atom and averaged over about 0.1 eV, is highest (1.04) at the upper end of that range. Within 1.5 eV of the Fermi level it is lowest (0.38) at +0.70 eV.", "The rest of the states lies in shells that aren't named, such as most elements' outer s, or in no orbital, as between the atoms. At the Fermi level it is so large that the named shells are a poor description. Most metals' empty p shells aren't projected on, so their neighbours' counts and shares take in part of that weight."]}, "run_times": {"this_property": ["Our DFT code, r²SCAN single point with density of states, 2 runs (22 atoms, 8×8×8 k-mesh, 15×15×15 k-mesh for the density of states, spin-polarised): 12 to 16 min each on 16 vCPUs (AMD EPYC)."]}}